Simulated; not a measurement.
{"material": "amorphous Zr₅₁Ga₂₆W₂₃ oxide", "family": "optical oxide films and glasses", "design": {"base": "Zr", "second": "Ga", "second_percent": 26, "third": "W", "third_percent": 23, "fourth": null, "fourth_percent": 0}, "nominal_atomic_percent": {"Ga": 8.39, "O": 67.74, "W": 7.42, "Zr": 16.45}, "method": "One cell of this glass, which learned potentials quenched from the melt and DFT then relaxed. One cell's values scatter about the glass's. Springs kept the hot anions from pairing. So fast a quench leaves more disorder than a real glass has, and the composition may really crystallise or unmix. VASP then calculated the cells in r²SCAN+rVV10 at one k-point, without spin. A cell counts as relaxed if no force is over 0.15 eV/Å. A learned potential proposes how the ions follow a strain or a field, and directions in which it slides are pinned. That can leave one cell's modulus a fifth too high. The moduli are Voigt's averages, an upper bound. Neighbours are counted within 1.32 times the cation's usual distance to its three nearest anions, and their means are over the cations. The mean bond length averages each kind of bond's median. The formation energy is from the elements' crystals and molecules, whose runs had their own cutoff and k-meshes, with no correction. The electrons' responses are plain r²SCAN's. The spectrum is of independent electrons on a finer mesh, with the empty bands raised by HSE06's shift. Tauc's line is fitted where α is 30,000 to 200,000 per cm, and no gap is given where it ends well below the cells' lowest transitions. The index is at 633 nm, from ε∞ in a finite field, with that spectrum's dispersion.", "check_against_measurements": {"summary": "Against measurements on dense films and bulk glasses of oxides and oxynitrides, this method's mean error, and its root-mean-square error in a change, were: density 1% low and 5% (45 cases); Young's modulus 18% low and 21% (29 cases); index 1% high and 3% (34 cases); dielectric constant κ 3% low and 37% (76 cases); Tauc gap 13% low and 23% (31 cases, and 1 with no value). Over amorphous materials of all sorts, they were 1% high and 2% for 50 bond lengths, and 1% high and 13% for 53 coordination numbers. No formation energy or thermal conductivity was compared.", "properties": {"density": {"bar": "met", "least_change_taken_as_resolved": "12%"}, "Young's modulus": {"bar": "missed, with an error in a change of 21% (23% among films), against a bar of 11% and 64% for predicting no change", "least_change_taken_as_resolved": "26%"}, "refractive index": {"bar": "missed, with an error in a change of 4.1% among films, against a bar of 3.5% and 19% for predicting no change", "least_change_taken_as_resolved": "7%"}, "dielectric constant κ": {"bar": "missed, with an error in a change of 37% (45% among films), against a bar of 15% and 90% for predicting no change", "least_change_taken_as_resolved": "57%"}, "Tauc gap": {"bar": "missed, with an error in a change of 23%, against a bar of 9% and 39% for predicting no change", "least_change_taken_as_resolved": "26%"}, "mean bond length": {"bar": "missed, with an error in a change of 2.7% among films, against a bar of 2% and 22% for predicting no change", "least_change_taken_as_resolved": "4%"}, "mean coordination number": {"bar": "missed, with an error in a change of 13% (15% among films), against a bar of 10% and 69% for predicting no change", "least_change_taken_as_resolved": "17%"}}}, "known_limit": "In the comparison with measurements, five of nine films with much La or Zr had a calculated κ of 1.6 to 1.8 times the measured one, though two of LaLuO₃ had a third too little. So a rise in κ that comes from adding either may not be real.", "atoms_in_the_cell": {"Ga": 8, "O": 65, "W": 7, "Zr": 16}, "density_g_per_cm3": 5.525, "youngs_modulus_gpa": 97.238, "mean_coordination": 5.677, "mean_bond_length_angstrom": 2.012, "formation_energy_ev_per_atom": -2.9, "bulk_modulus_gpa": 82.696, "shear_modulus_gpa": 37.284, "failures": [], "structure_from_the_learned_potential": {"cubic_cell_side_angstrom": 10.944, "positions_angstrom": {"Ga": [[10.237, 2.535, 0.923], [4.683, 1.137, 7.02], [0.373, 4.247, 6.318], [9.209, 5.276, 1.431], [10.249, 6.276, 3.906], [1.295, 1.129, 5.849], [6.62, 6.725, 10.397], [4.157, 5.471, 2.698]], "O": [[7.228, 4.546, 5.797], [6.12, 10.424, 9.602], [3.703, 9.533, 10.679], [4.29, 7.595, 6.16], [3.171, 7.133, 0.633], [2.972, 3.597, 9.724], [9.304, 8.766, 7.805], [2.722, 9.294, 7.979], [6.081, 5.122, 3.226], [6.854, 6.785, 7.17], [3.611, 1.538, 2.664], [1.187, 2.899, 5.366], [4.536, 10.068, 4.278], [10.897, 5.022, 2.343], [3.395, 6.349, 8.445], [8.651, 6.145, 3.025], [0.701, 2.386, 8.442], [8.526, 2.44, 9.214], [0.39, 7.506, 2.991], [10.205, 1.049, 10.788], [5.222, 1.895, 5.369], [0.607, 5.297, 4.812], [9.341, 6.616, 5.645], [4.635, 7.265, 2.95], [0.709, 2.467, 2.199], [5.16, 10.221, 7.088], [3.627, 4.235, 4.057], [0.494, 7.58, 8.562], [1.691, 0.274, 0.34], [8.23, 0.095, 8.541], [8.701, 3.457, 1.399], [4.852, 4.949, 6.563], [7.344, 0.119, 3.706], [5.281, 8.286, 8.581], [0.865, 8.52, 0.259], [6.898, 7.955, 4.459], [10.884, 3.701, 10.594], [1.148, 0.383, 4.159], [9.554, 4.124, 6.722], [10.839, 10.427, 2.051], [2.983, 0.573, 6.286], [3.842, 0.684, 8.813], [9.683, 9.264, 4.489], [5.484, 10.3, 1.731], [1.489, 8.963, 5.613], [9.356, 9.405, 10.909], [8.868, 5.921, 8.523], [6.047, 1.832, 8.107], [6.15, 2.621, 3.03], [7.637, 8.112, 9.773], [6.186, 2.725, 10.67], [5.959, 7.895, 0.795], [7.375, 5.678, 0.821], [10.895, 0.325, 6.846], [2.4, 9.543, 2.569], [2.358, 5.356, 2.226], [1.107, 4.906, 7.843], [7.877, 8.865, 2.339], [10.063, 6.473, 0.312], [7.577, 0.669, 0.304], [5.547, 5.728, 9.378], [4.751, 4.76, 1.017], [0.252, 10.309, 9.198], [7.58, 9.869, 6.062], [1.565, 5.566, 10.366]], "W": [[7.894, 9.481, 4.345], [7.047, 1.485, 9.587], [0.142, 10.165, 0.23], [4.142, 9.883, 9.004], [4.896, 6.505, 7.461], [8.393, 5.587, 6.743], [1.248, 3.898, 9.344]], "Zr": [[3.663, 5.561, 10.376], [6.534, 3.736, 1.429], [9.719, 7.528, 9.503], [3.562, 9.506, 5.869], [7.182, 9.303, 8.0], [5.513, 3.806, 4.831], [1.91, 0.744, 2.27], [1.08, 6.599, 1.141], [5.329, 0.704, 3.338], [7.285, 9.671, 0.524], [0.651, 9.347, 3.771], [1.49, 4.001, 3.441], [6.781, 7.036, 2.637], [10.07, 1.032, 8.657], [4.065, 8.771, 1.668], [0.416, 9.163, 7.457]]}}, "structure_relaxed_by_dft": {"cubic_cell_side_angstrom": 10.93, "positions_angstrom": {"Ga": [[10.211, 2.513, 0.94], [4.665, 1.147, 7.007], [0.385, 4.263, 6.32], [9.205, 5.26, 1.417], [10.239, 6.262, 3.902], [1.288, 1.131, 5.83], [6.618, 6.708, 10.386], [4.153, 5.467, 2.699]], "O": [[7.219, 4.53, 5.808], [6.101, 10.429, 9.587], [3.702, 9.532, 10.679], [4.298, 7.588, 6.149], [3.171, 7.125, 0.641], [2.969, 3.579, 9.741], [9.291, 8.761, 7.793], [2.708, 9.289, 7.969], [6.077, 5.104, 3.231], [6.841, 6.774, 7.168], [3.616, 1.555, 2.66], [1.185, 2.904, 5.361], [4.547, 10.04, 4.269], [10.882, 5.009, 2.35], [3.376, 6.341, 8.442], [8.638, 6.129, 3.019], [0.704, 2.386, 8.427], [8.503, 2.447, 9.199], [0.385, 7.502, 2.982], [10.186, 1.038, 10.766], [5.221, 1.877, 5.347], [0.63, 5.314, 4.814], [9.33, 6.603, 5.651], [4.634, 7.257, 2.961], [0.718, 2.461, 2.199], [5.144, 10.21, 7.093], [3.618, 4.223, 4.061], [0.496, 7.565, 8.536], [1.696, 0.284, 0.311], [8.21, 0.093, 8.534], [8.676, 3.437, 1.414], [4.831, 4.935, 6.563], [7.354, 0.131, 3.69], [5.263, 8.281, 8.579], [0.872, 8.511, 0.246], [6.908, 7.922, 4.461], [10.847, 3.69, 10.589], [1.157, 0.392, 4.134], [9.546, 4.105, 6.724], [10.83, 10.433, 2.033], [2.978, 0.572, 6.263], [3.818, 0.697, 8.797], [9.68, 9.254, 4.502], [5.491, 10.289, 1.727], [1.498, 8.959, 5.586], [9.342, 9.386, 10.9], [8.857, 5.913, 8.535], [6.038, 1.848, 8.077], [6.158, 2.612, 3.03], [7.623, 8.105, 9.759], [6.137, 2.71, 10.655], [5.96, 7.879, 0.803], [7.372, 5.656, 0.818], [10.869, 0.324, 6.824], [2.4, 9.537, 2.553], [2.356, 5.345, 2.222], [1.116, 4.916, 7.852], [7.875, 8.855, 2.348], [10.058, 6.478, 0.317], [7.575, 0.676, 0.295], [5.544, 5.71, 9.355], [4.753, 4.758, 1.015], [0.224, 10.294, 9.173], [7.55, 9.854, 6.048], [1.559, 5.558, 10.365]], "W": [[7.887, 9.469, 4.33], [7.016, 1.488, 9.573], [0.146, 10.161, 0.21], [4.131, 9.877, 8.996], [4.891, 6.494, 7.461], [8.385, 5.57, 6.754], [1.24, 3.893, 9.35]], "Zr": [[3.656, 5.544, 10.361], [6.529, 3.716, 1.424], [9.714, 7.523, 9.496], [3.559, 9.486, 5.854], [7.175, 9.294, 7.981], [5.514, 3.8, 4.835], [1.929, 0.75, 2.241], [1.087, 6.606, 1.149], [5.334, 0.708, 3.334], [7.282, 9.663, 0.523], [0.648, 9.349, 3.752], [1.495, 3.99, 3.448], [6.779, 7.019, 2.65], [10.045, 1.049, 8.63], [4.067, 8.757, 1.673], [0.407, 9.145, 7.428]]}}, "run_times": ["melt and quench on the learned potential PET-MAD-S 1.6 (with VASP's single points, to correct its pressure), 6 runs (96 to 100 atoms): 4,839 to 6,131 s each on 4 vCPUs (AMD EPYC, Intel Xeon).", "r²SCAN+rVV10 relaxation in VASP, 6 runs (96 to 100 atoms): 817 to 3,937 s each on 16 vCPUs (AMD EPYC).", "r²SCAN response to a field in VASP, 4 runs (96 to 100 atoms): 1,452 to 2,703 s each on 16 vCPUs (AMD EPYC, Intel Xeon).", "r²SCAN response to a field in VASP (again, by damped steps, as the Born charges had missed their sum rule), 2 runs (96 atoms): 2,038 to 3,277 s each on 16 vCPUs (AMD EPYC, Intel Xeon).", "r²SCAN+rVV10 force constants in VASP, 4 runs (96 to 100 atoms): 508 to 1,085 s each on 16 vCPUs (AMD EPYC, Intel Xeon).", "r²SCAN+rVV10 elastic constants in VASP, 6 runs (96 to 100 atoms): 1,430 to 2,156 s each on 16 vCPUs (AMD EPYC, Intel Xeon).", "HSE06 levels in VASP, 4 runs (96 to 100 atoms): 153 to 321 s each on 16 vCPUs (AMD EPYC, Intel Xeon).", "r²SCAN optical spectrum in VASP, 4 runs (96 to 100 atoms): 593 to 1,074 s each on 16 vCPUs (AMD EPYC)."]}